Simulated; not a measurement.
{"formula": "Zr2VAl3", "space_group": "R-3m", "property": "relaxed structure and formation energy", "method": {"name": "r²SCAN", "program": "dft", "known_error": "On magnetic metals in our tests, it missed measured formation enthalpies by 0.08 eV per atom and volumes by 2% on average. Its competing phases and elements may have used any of our builds. Put on one zero, their energies agreed within 0.13 meV per atom in nine of ten, but about one magnetic run in fifty ended in another state."}, "notes": ["A learned potential took the relaxation's first steps, and DFT finished it. No distortion of lower symmetry was looked for, except any that an order of spins or orbitals brings, so the crystal may be unstable against one.", "The hull is built from a list of measured and predicted phases of these elements, in the same method. Most of those were relaxed by a learned potential and then loosely by DFT, which in a few left the potential's cell as it was.", "In our tests the cohesive energies of 22 transition metals missed by 0.4 eV per atom on average, and a compound carries its elements' errors in proportion.", "The states at the Fermi level are averaged over about 0.1 eV.", "The formation energy is relative to ω-Zr (lower in r²SCAN than its usual form), bcc V and fcc Al.", "Our list of phases has no other structure of this formula, so none was compared.", "r²SCAN can give a metal moments that are too large, or that the real one lacks, and can choose the wrong order."], "values": {"formation_energy_eV_per_atom": -0.533, "energy_above_hull_meV_per_atom": 0, "cohesive_energy_eV_per_atom": 5.0, "band_gap_eV": 0.0, "states_at_fermi_level_per_eV_per_atom": 0.22, "unenhanced_sommerfeld_coefficient_mJ_per_K2_per_mol_of_atoms": 0.52, "density_g_per_cm3": 4.86, "volume_Å3_per_atom": 17.89, "magnetic_order": "antiferromagnetic", "kind_of_order_is_decided_in_this_method": true, "net_moment_μB_per_formula_unit": 0.0, "dimensions_of_bonding": 3, "is_polar": false, "nearest_neighbours_Å": {"Al–Al": 2.67, "V–Al": 2.67, "Zr–Al": 3.1}, "neighbours": {"Zr": "9 Al (3 at 3.10 and 6 at 3.15 Å), 3 V at 3.12 Å and 4 Zr (3 at 3.24 and 1 at 3.34 Å)", "V": "6 Al at 2.67 Å and 6 Zr at 3.12 Å [icosahedron]", "Al": "4 Al at 2.67 Å, 2 V at 2.67 Å and 6 Zr (2 at 3.10 and 4 at 3.15 Å) [icosahedron]"}, "lowest_mixture_of_other_formulas": [{"formula": "Zr6Al7", "space_group": "R-3m", "share_of_atoms": 0.578, "formation_energy_eV_per_atom": -0.558, "structure_is_by_analogy": true}, {"formula": "V3Al", "space_group": "Fm-3m", "share_of_atoms": 0.222, "formation_energy_eV_per_atom": -0.278, "structure_is_from": "our own calculations"}, {"formula": "ZrAl2", "space_group": "P6_3/mmc", "share_of_atoms": 0.2, "formation_energy_eV_per_atom": -0.607, "structure_is_from": "the Materials Project"}], "energy_above_that_mixture_meV_per_atom": -28}, "structure": {"cell": {"a": 5.332, "c": 13.079}, "sites": [["Zr", "6c", 0, 0, 0.3724], ["V", "3a", 0, 0, 0], ["Al", "9d", 0.5, 0, 0.5]], "relaxed_in": "r²SCAN", "before_relaxation": {"source": "a calculated one from the Alexandria database", "space_group": "R-3m", "cell": {"a": 5.328, "c": 12.991}, "sites": [["Zr", "6c", 0, 0, 0.3715], ["V", "3a", 0, 0, 0], ["Al", "9d", 0.5, 0, 0.5]]}}, "notes_on_the_results": {"notes": ["The relaxed crystal is itself among the listed phases, one from Alexandria.", "It has no gap, as the valence and conduction bands overlap, by at least 0.42 eV."]}, "run_times": {"relaxation_and_ground_state": ["The learned potential PET-OMat, first guess at the structure, which DFT may not use (6 atoms): 9 s on 4 vCPUs (AMD EPYC).", "r²SCAN single point, 12 runs: from 4 s (6 atoms, 7×7×7 k-mesh, light settings) to 71 s (12 atoms, 500 k-points, spin-polarised) on 4 vCPUs, summing to 4.1 min.", "r²SCAN relaxation, 3 runs (spin-polarised, 5 steps): from 18 s to 29 s (both of those: 6 atoms, 7×7×7 k-mesh) on 4 vCPUs (Intel Xeon), summing to 72 s.", "r²SCAN single point with band energies, 3 runs (12 atoms, 500 k-points, spin-polarised): from 33 s (bands at 8 k-points) to 43 s (bands at 396 k-points) on 4 vCPUs (Intel Xeon), summing to 2.0 min.", "Together these used 30 vCPU-minutes."]}}